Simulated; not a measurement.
{"material": "amorphous SiO₂/largely crystalline HfO₂ with an oxide layer of 50% Al and 50% Ra", "family": "dipole layers between amorphous silica and largely crystalline hafnia", "design": {"dopant": "Ra", "codopant": "Al", "share": 50}, "added_cations_1e14_per_cm2": {"Al": 3.63, "Ra": 3.63}, "method": "Learned potentials made this structure. NEP89 quenched the two films, and PET-MAD relaxed them, and then, with every mass set to 25 u, melted the middle of the stack at 5000 K, held it at 3200 K for 4.5 ps, cooled it to 1400 K in 9 ps and then to 100 K, and relaxed it. r²SCAN at 500 eV (PAW, Γ point, dipole correction) then relaxed it for up to 12 steps, towards 0.12 eV/Å. Atoms tagged 0 stayed where the potentials put them, and those tagged 2 moved as one body. The undoped stacks' and crystalline oxides' values were calculated beforehand in the DFT code, with the same PAW files. A threshold shift is the vacuum step of a blank, which is the same stack with a layer of HfO₂, less this stack's.", "check_against_measurements": "This method missed its check: for six elements, differences between mean shifts were 0.32 V off, where 0.25 was allowed and predicting no change gives 0.44. That supports a large change's direction, and not its size. The other quantities are unchecked. Measured with Al alone, in other stacks: +40 mV for each 10¹⁴/cm² (Suarez-Segovia et al., IEEE Electron Device Letters), and +0.12 V for 0.56 nm of its oxide (Zheng et al., IEEE Transactions on Electron Devices, 2022). No measured shift was compared for Ra.", "limits": "There is no silicon channel, gate metal or fixed charge, and the layer was put at the interface by hand. The potentials have no explicit long-range electrostatics. PET-MAD's energies favour large dipoles more than r²SCAN's do, so it probably exaggerates differences between layers. The slab's free faces can set its gap. The melt's height is fixed by an assumed volume for each oxide, which the added thickness mostly repeats.", "note": "This is one small glass. Its step scatters from glass to glass by 0.6 to 1.2 V, depending on the layer, so only the mean of many is a prediction. A state's shares are as the DFT code divides it among the atoms, and another division would give other shares.", "zero_of_the_shifts": "The blank only adds HfO₂ to HfO₂, which should shift nothing, yet its vacuum step lies 0.26 ± 0.05 V from that of the stack with no layer, for an unknown cause. So the zero of these shifts is unsure by about that much, and those from the blank were mostly more negative than the measured ones.", "threshold_shift_of_all_cells_V": {"mean": -0.494, "standard_error": 0.077, "cells": 127, "mean_from_the_stack_with_no_layer": -0.227}, "r2SCAN": {"vacuum_step_hafnia_less_silica_eV": -1.135, "slab_gap_eV": 4.219, "highest_filled_state_shares": {"O": 0.94, "Si": 0.05, "Hf": 0.0, "Al": 0.0, "Ra": 0.01}, "lowest_empty_state_shares": {"O": 0.55, "Si": 0.03, "Hf": 0.31, "Al": 0.01, "Ra": 0.1}, "threshold_shift_V": -0.726, "largest_force_left_eV_per_angstrom": 0.073, "dopants": {"Al": {"effective_coordination_number": 4.28, "oxygen_bond_angstrom": 1.792, "share_of_its_oxygens_on_Si": 0.2, "share_of_its_oxygens_on_Hf": 0.67}, "Ra": {"effective_coordination_number": 6.38, "oxygen_bond_angstrom": 2.842, "share_of_its_oxygens_on_Si": 0.52, "share_of_its_oxygens_on_Hf": 0.56}}, "Si_O_Si_bridges": 43, "oxygens_on_one_Si": 10, "O_O_bonds": 0}, "structure_from_the_learned_potentials": {"cell_angstrom": [10.5, 10.5, 29.0], "elements": "O O O O Si O Si O O O O O Si O O Si Si Si O Si Si O O O Si O Si O O Si O O O Si O O O O O Si Si O O Si O O O O O Si Si O O O O O O Si Si O Si O O O Si Si O O Si O O Si O Hf Hf O O O O O O O O O O O O Hf O O Hf Hf O O O Hf Hf O O Hf O Hf Hf O Hf Hf Hf Hf O O Hf O Hf O O O O O O O O O O Hf O O O O Hf Hf Hf Hf O O O O Hf O Hf O O Hf O O Al Al O Al Ra O Ra O O Ra O O O O Ra O O Al", "tags": "010011110010000101000110111100010010000011101100100010111111000110101101212112222211122112221222111211121121112222121111211121222112122222212111111111111111111111", "positions_angstrom": [[7.958, 3.794, 7.549], [6.311, 8.494, 9.836], [5.118, 6.359, 5.249], [9.864, 5.05, 5.998], [3.097, 9.287, 9.54], [0.455, 3.063, 9.514], [2.929, 1.09, 11.534], [5.652, 9.145, 12.192], [9.252, 0.925, 7.701], [0.346, 1.408, 5.568], [4.24, 1.906, 11.052], [6.62, 9.999, 7.563], [1.799, 3.466, 8.512], [5.679, 4.941, 7.338], [5.818, 0.955, 5.39], [1.116, 5.925, 17.154], [1.825, 1.175, 6.245], [5.332, 8.047, 11.034], [1.164, 7.209, 6.456], [4.845, 2.131, 5.941], [5.746, 4.946, 5.705], [6.092, 3.576, 9.626], [6.723, 2.367, 11.753], [1.703, 10.051, 6.251], [0.173, 1.878, 10.562], [5.726, 6.578, 11.501], [9.343, 7.286, 11.69], [10.148, 6.514, 12.85], [5.318, 7.782, 7.579], [0.31, 5.913, 7.03], [3.46, 8.271, 5.904], [1.485, 1.914, 11.583], [8.858, 8.914, 8.73], [5.643, 9.071, 8.512], [3.766, 8.089, 10.49], [2.117, 8.838, 8.329], [7.311, 4.863, 5.24], [4.976, 3.59, 5.189], [1.847, 2.175, 7.533], [2.095, 8.552, 6.731], [9.417, 7.494, 9.314], [8.797, 5.769, 15.22], [7.856, 0.588, 10.016], [9.296, 1.217, 6.071], [8.251, 8.289, 12.327], [2.966, 3.846, 9.484], [4.357, 10.012, 8.83], [9.771, 6.56, 8.056], [8.531, 6.603, 10.401], [6.4, 3.652, 8.022], [5.002, 7.804, 5.979], [8.697, 2.614, 5.495], [10.477, 7.874, 10.571], [8.28, 0.032, 5.522], [10.41, 0.412, 9.892], [7.788, 0.284, 12.694], [0.018, 1.275, 14.772], [9.058, 0.03, 9.028], [7.934, 1.347, 11.466], [1.42, 4.304, 16.905], [6.719, 10.214, 5.926], [3.318, 1.574, 5.667], [5.481, 2.404, 7.451], [9.367, 2.14, 11.528], [7.149, 9.308, 12.917], [8.514, 4.124, 6.053], [2.531, 10.338, 10.598], [6.064, 8.851, 5.301], [5.436, 3.045, 11.016], [3.802, 6.326, 13.302], [1.253, 4.799, 7.762], [5.195, 5.698, 12.758], [6.338, 2.367, 21.987], [9.196, 9.357, 19.673], [7.803, 2.364, 23.38], [10.251, 5.708, 18.037], [9.968, 4.09, 20.114], [1.085, 5.867, 21.991], [1.085, 9.371, 21.987], [1.088, 2.37, 21.997], [9.061, 9.38, 21.79], [3.849, 7.621, 23.746], [7.809, 0.255, 19.558], [4.704, 2.839, 17.811], [2.328, 6.457, 18.092], [6.655, 4.112, 23.809], [3.812, 9.381, 21.791], [6.653, 9.568, 16.306], [4.93, 0.773, 20.227], [3.847, 4.119, 23.757], [5.225, 7.615, 22.281], [7.807, 5.864, 23.379], [2.432, 4.169, 19.769], [1.41, 7.62, 23.799], [9.063, 2.368, 21.798], [5.219, 0.617, 22.279], [3.82, 2.412, 19.642], [5.582, 9.062, 18.034], [4.878, 7.524, 20.04], [10.469, 0.62, 22.282], [2.349, 9.114, 19.385], [6.248, 7.124, 18.434], [1.452, 0.022, 18.419], [6.66, 7.615, 23.805], [3.574, 5.768, 19.626], [4.251, 9.52, 19.544], [7.808, 9.368, 23.376], [0.794, 3.546, 18.662], [10.171, 9.54, 17.898], [3.586, 0.442, 18.124], [2.557, 5.867, 23.376], [6.334, 9.366, 21.991], [2.556, 2.368, 23.385], [9.095, 4.119, 23.753], [5.279, 0.375, 15.878], [1.403, 0.617, 23.808], [1.912, 1.924, 19.05], [2.995, 0.638, 13.099], [10.427, 0.505, 20.119], [4.99, 4.106, 20.091], [9.094, 0.616, 23.754], [7.29, 5.421, 18.982], [1.874, 3.768, 13.76], [9.098, 6.026, 19.673], [6.652, 0.617, 23.805], [9.975, 8.557, 14.746], [3.845, 0.62, 23.753], [1.407, 4.121, 23.811], [10.472, 7.62, 22.278], [8.668, 1.995, 19.645], [10.149, 10.086, 15.876], [10.471, 4.116, 22.285], [7.304, 2.858, 18.616], [9.062, 5.87, 21.794], [9.099, 7.621, 23.747], [3.815, 5.865, 21.793], [2.556, 9.372, 23.375], [3.812, 2.372, 21.799], [5.219, 4.113, 22.284], [4.866, 5.627, 18.105], [6.336, 5.863, 21.994], [1.805, 1.947, 14.227], [10.271, 7.596, 20.213], [1.622, 10.171, 16.384], [7.094, 5.9, 15.499], [6.126, 4.125, 18.258], [8.245, 0.17, 16.311], [10.052, 6.81, 14.642], [1.954, 5.184, 11.52], [9.928, 2.22, 18.029], [3.312, 8.847, 14.63], [6.23, 5.598, 13.979], [6.54, 4.519, 16.469], [8.521, 2.903, 15.766], [3.108, 2.077, 15.673], [4.912, 4.225, 12.036], [6.663, 7.364, 16.447], [6.752, 8.983, 14.417], [3.773, 4.646, 15.612], [7.941, 7.803, 19.233], [1.019, 6.611, 15.692], [4.242, 1.407, 16.816]]}, "structure_after_r2SCAN": {"cell_angstrom": [10.5, 10.5, 29.0], "elements": "O O O O Si O Si O O O O O Si O O Si Si Si O Si Si O O O Si O Si O O Si O O O Si O O O O O Si Si O O Si O O O O O Si Si O O O O O O Si Si O Si O O O Si Si O O Si O O Si O Hf Hf O O O O O O O O O O O O Hf O O Hf Hf O O O Hf Hf O O Hf O Hf Hf O Hf Hf Hf Hf O O Hf O Hf O O O O O O O O O O Hf O O O O Hf Hf Hf Hf O O O O Hf O Hf O O Hf O O Al Al O Al Ra O Ra O O Ra O O O O Ra O O Al", "tags": "010011110010000101000110111100010010000011101100100010111111000110101101212112222211122112221222111211121121112222121111211121222112122222212111111111111111111111", "positions_angstrom": [[7.958, 3.794, 7.549], [6.337, 8.489, 9.817], [5.118, 6.359, 5.249], [9.864, 5.05, 5.998], [3.11, 9.262, 9.54], [0.458, 3.075, 9.511], [2.923, 1.075, 11.504], [5.681, 9.073, 12.183], [9.252, 0.925, 7.701], [0.346, 1.408, 5.568], [4.232, 1.882, 10.998], [6.62, 9.999, 7.563], [1.799, 3.466, 8.512], [5.679, 4.941, 7.338], [5.818, 0.955, 5.39], [1.244, 5.676, 17.09], [1.825, 1.175, 6.245], [5.366, 7.994, 11.002], [1.164, 7.209, 6.456], [4.845, 2.131, 5.941], [5.746, 4.946, 5.705], [6.104, 3.573, 9.616], [6.704, 2.314, 11.714], [1.703, 10.051, 6.251], [0.175, 1.871, 10.543], [5.792, 6.533, 11.456], [9.402, 7.234, 11.672], [10.221, 6.42, 12.786], [5.318, 7.782, 7.579], [0.31, 5.913, 7.03], [3.46, 8.271, 5.904], [1.494, 1.897, 11.529], [8.858, 8.914, 8.73], [5.643, 9.071, 8.512], [3.8, 8.059, 10.46], [2.117, 8.838, 8.329], [7.311, 4.863, 5.24], [4.976, 3.59, 5.189], [1.847, 2.175, 7.533], [2.095, 8.552, 6.731], [9.422, 7.492, 9.314], [8.919, 5.6, 15.133], [7.847, 0.567, 9.985], [9.296, 1.217, 6.071], [8.321, 8.25, 12.3], [3.006, 3.816, 9.438], [4.357, 10.012, 8.83], [9.771, 6.56, 8.056], [8.563, 6.572, 10.389], [6.4, 3.652, 8.022], [5.002, 7.804, 5.979], [8.697, 2.614, 5.495], [10.501, 7.864, 10.546], [8.28, 0.032, 5.522], [10.42, 0.405, 9.868], [7.787, 0.226, 12.648], [0.113, 1.114, 14.748], [9.063, 0.022, 9.024], [7.925, 1.311, 11.441], [1.554, 4.056, 16.852], [6.719, 10.214, 5.926], [3.318, 1.574, 5.667], [5.481, 2.404, 7.451], [9.351, 2.118, 11.484], [7.193, 9.236, 12.886], [8.514, 4.124, 6.053], [2.526, 10.308, 10.585], [6.064, 8.851, 5.301], [5.427, 3.015, 10.988], [3.876, 6.296, 13.258], [1.253, 4.799, 7.762], [5.253, 5.655, 12.716], [6.492, 2.114, 21.931], [9.386, 9.11, 19.597], [7.956, 2.112, 23.323], [10.387, 5.468, 17.984], [10.138, 3.842, 20.063], [1.238, 5.615, 21.934], [1.239, 9.119, 21.93], [1.241, 2.118, 21.94], [9.214, 9.128, 21.733], [4.003, 7.368, 23.69], [8.009, 0.017, 19.474], [4.932, 2.621, 17.781], [2.464, 6.187, 18.04], [6.809, 3.86, 23.753], [3.966, 9.129, 21.734], [6.819, 9.375, 16.286], [5.11, 0.528, 20.184], [4.001, 3.866, 23.7], [5.379, 7.363, 22.224], [7.961, 5.612, 23.322], [2.619, 3.937, 19.73], [1.564, 7.367, 23.743], [9.217, 2.116, 21.741], [5.373, 0.365, 22.223], [4.014, 2.176, 19.591], [5.746, 8.842, 18.005], [5.041, 7.286, 19.991], [10.623, 0.368, 22.225], [2.513, 8.896, 19.282], [6.413, 6.9, 18.368], [1.621, -0.161, 18.346], [6.814, 7.363, 23.749], [3.746, 5.541, 19.565], [4.407, 9.294, 19.484], [7.961, 9.116, 23.32], [0.992, 3.319, 18.632], [10.363, 9.315, 17.836], [3.769, 0.266, 18.097], [2.711, 5.615, 23.32], [6.488, 9.114, 21.934], [2.71, 2.116, 23.328], [9.248, 3.867, 23.697], [5.407, 0.144, 15.856], [1.557, 0.365, 23.752], [2.097, 1.7, 19.062], [3.043, 0.599, 13.05], [10.608, 0.248, 20.081], [5.164, 3.874, 20.051], [9.248, 0.364, 23.698], [7.429, 5.2, 18.957], [1.982, 3.587, 13.779], [9.245, 5.78, 19.611], [6.806, 0.365, 23.749], [10.093, 8.386, 14.719], [3.999, 0.368, 23.696], [1.56, 3.869, 23.754], [10.626, 7.368, 22.221], [8.858, 1.761, 19.564], [10.299, 9.919, 15.828], [10.625, 3.864, 22.229], [7.542, 2.672, 18.517], [9.216, 5.618, 21.737], [9.253, 7.369, 23.69], [3.968, 5.612, 21.737], [2.71, 9.119, 23.318], [3.966, 2.12, 21.742], [5.373, 3.861, 22.228], [5.026, 5.404, 18.05], [6.49, 5.611, 21.938], [1.935, 1.797, 14.323], [10.43, 7.34, 20.164], [1.785, 10.094, 16.304], [7.226, 5.72, 15.418], [6.302, 3.907, 18.168], [8.398, -0.027, 16.291], [10.178, 6.648, 14.6], [2.013, 5.028, 11.59], [10.183, 1.93, 18.01], [3.588, 8.83, 14.493], [6.29, 5.521, 13.927], [6.685, 4.353, 16.397], [8.74, 2.77, 15.829], [3.316, 1.957, 15.677], [4.914, 4.195, 11.998], [6.831, 7.178, 16.395], [6.819, 8.856, 14.376], [3.937, 4.549, 15.565], [8.133, 7.568, 19.13], [1.136, 6.376, 15.641], [4.42, 1.224, 16.78]]}, "run_times": ["melt and quench of 2 cells with the learned potential PET-MAD, 64 runs (162 atoms): 1,942 to 4,843 s each on 4 vCPUs (AMD EPYC, Intel Xeon).", "r²SCAN relaxation, 128 runs (162 atoms): 213 to 3,487 s each on 16 vCPUs (AMD EPYC, Intel Xeon).", "HSE06 single point, 4 runs (162 atoms): 489 to 642 s each on 16 vCPUs (AMD EPYC)."]}